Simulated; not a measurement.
{"material": "amorphous Al₀.₉Lu₀.₁O₁.₅ on GaN", "family": "amorphous insulators on GaN and silicon carbide", "design": {"channel": "GaN", "host": "Al", "guest": "Lu", "share": 0.1, "nitrogen": 0}, "what": "one periodic stack of amorphous Al₀.₉Lu₀.₁O₁.₅ and GaN(0001), with two interfaces", "formula": "Al45Ga120Lu5H18N120O84", "method": "Quenched from the melt with the learned potential PET-MAD, and partly relaxed in r²SCAN with the channel's inner planes held. The barriers use this stack's line-up, HSE06 edges for the channel, and dielectric-dependent PBE0 edges for the vibrating glass. The channel is two mirrored halves, whose backs are capped with hydrogen and face each other across a gap.", "check_against_measurements": {"summary": "Barriers for holes were compared with 18 photoemission values from three groups, mostly of simple oxides on GaN. A change of insulator within one group's values was 0.63 eV off, against 1.03 eV for predicting no change, but among the metal oxides alone it was hardly better than predicting no change. Barriers for electrons failed the same check (1.6 eV off, no better than no change), and oxynitrides, the interface's own dipole and the other properties are unchecked.", "properties": {"barrier for holes": {"bar": "missed, with an error in a change of 0.63 eV, where 0.5 was allowed and predicting no change gives 1.03", "least_change_taken_as_resolved": "0.65 eV"}}, "failed": {"barrier for electrons": "an error in a change of 1.63 eV, against a bar of 0.50 and 1.60 for predicting no change"}}, "known_limit": "Against 12 measured cases on GaN and SiC, ten of this method's conduction edges were within about 0.8 eV, as often high as low. MgO's was about 3 eV too low, and that of an oxide of Al and Ti 1.5 eV too high. So a change in the barrier for electrons between insulators was no better than predicting none.", "caveats": ["By our own rule, a cell is partly crystallised if its cations' strongest Bragg peak is over half a perfect crystal's. Glassy ones have 0.15 to 0.4 of it, and some lie between.", "The hybrid's gaps of these glasses can miss those of real films by about 2 eV either way. Silica's is 9.9 eV against a measured 8.9 (Afanas'ev and Stesmans, 2000), and MgO's barriers on GaN are 2.3 eV for holes and 0.1 for electrons, against a measured 1.2 and 2.8 (Supardan and colleagues, 2019)."], "against_photoemission": "This very pair wasn't compared. In the check's Al₂O₃ on GaN, the insulator's conduction edge over the channel's valence edge is 0.13 eV above the median of 3 series of measurements (whose values span 0.8 eV), and the barrier for holes is within 0.1 eV of the median of 2 series of measurements (whose values span 0.8 eV). This design may miss by another amount.", "quench_ps": 13.8, "partly_crystallised": false, "strongest_bragg_peak_of_the_cations": 0.185, "barriers_ev": {"electrons": 2.608, "holes": 1.077}, "r2scan_gap_at_one_k_point_ev": 1.705, "largest_force_left_ev_angstrom": 0.033, "structure_from_learned_potential": {"lattice_angstrom": [[9.567, 5.524, 0.0], [-9.567, 5.524, 0.0], [0.0, 0.0, 45.346]], "sites_fractional": [["Ga", 0.0029, 0.4985, 0.6174], ["Ga", 0.1614, 0.8269, 0.6214], ["Ga", 0.0035, 0.9993, 0.619], ["Ga", 0.1678, 0.3322, 0.6171], ["Ga", 0.3308, 0.6678, 0.6184], ["Ga", 0.3295, 0.1651, 0.6198], ["Ga", 0.5004, 0.4955, 0.6172], ["Ga", 0.6637, 0.8291, 0.6172], ["Ga", 0.5048, 0.0013, 0.6184], ["Ga", 0.6645, 0.3287, 0.6177], ["Ga", 0.8353, 0.6691, 0.619], ["Ga", 0.8387, 0.1729, 0.6202], ["N", 0.167, 0.6674, 0.6035], ["N", 0.3326, 0.9975, 0.6075], ["N", 0.1669, 0.1645, 0.6036], ["N", 0.336, 0.5023, 0.6053], ["N", 0.4992, 0.8328, 0.6039], ["N", 0.4976, 0.3282, 0.604], ["N", 0.667, 0.6639, 0.6039], ["N", 0.8335, 0.0004, 0.607], ["N", 0.6703, 0.1661, 0.604], ["N", 0.8322, 0.4992, 0.6062], ["N", 0.0, 0.8323, 0.6044], ["N", 0.0011, 0.3314, 0.6032], ["Ga", 0.1669, 0.6674, 0.5613], ["Ga", 0.3326, 0.9992, 0.5627], ["Ga", 0.1669, 0.1661, 0.5612], ["Ga", 0.3336, 0.5007, 0.5615], ["Ga", 0.4995, 0.8331, 0.5612], ["Ga", 0.4992, 0.332, 0.5612], ["Ga", 0.6672, 0.6663, 0.5611], ["Ga", 0.8341, 0.0009, 0.5623], ["Ga", 0.6675, 0.1664, 0.5613], ["Ga", 0.8334, 0.5003, 0.5619], ["Ga", 0.0005, 0.8332, 0.5617], ["Ga", 0.9997, 0.3327, 0.561], ["N", 0.0, 0.5, 0.5474], ["N", 0.1667, 0.8333, 0.5474], ["N", 0.0, 0.0, 0.5474], ["N", 0.1667, 0.3333, 0.5474], ["N", 0.3333, 0.6667, 0.5474], ["N", 0.3333, 0.1667, 0.5474], ["N", 0.5, 0.5, 0.5474], ["N", 0.6667, 0.8333, 0.5474], ["N", 0.5, 0.0, 0.5474], ["N", 0.6667, 0.3333, 0.5474], ["N", 0.8333, 0.6667, 0.5474], ["N", 0.8333, 0.1667, 0.5474], ["Ga", 0.0, 0.5, 0.5042], ["Ga", 0.1667, 0.8333, 0.5042], ["Ga", 0.0, 0.0, 0.5042], ["Ga", 0.1667, 0.3333, 0.5042], ["Ga", 0.3333, 0.6667, 0.5042], ["Ga", 0.3333, 0.1667, 0.5042], ["Ga", 0.5, 0.5, 0.5042], ["Ga", 0.6667, 0.8333, 0.5042], ["Ga", 0.5, 0.0, 0.5042], ["Ga", 0.6667, 0.3333, 0.5042], ["Ga", 0.8333, 0.6667, 0.5042], ["Ga", 0.8333, 0.1667, 0.5042], ["N", 0.1667, 0.6667, 0.4901], ["N", 0.3333, 1.0, 0.4901], ["N", 0.1667, 0.1667, 0.4901], ["N", 0.3333, 0.5, 0.4901], ["N", 0.5, 0.8333, 0.4901], ["N", 0.5, 0.3333, 0.4901], ["N", 0.6667, 0.6667, 0.4901], ["N", 0.8333, 1.0, 0.4901], ["N", 0.6667, 0.1667, 0.4901], ["N", 0.8333, 0.5, 0.4901], ["N", 0.0, 0.8333, 0.4901], ["N", 1.0, 0.3333, 0.4901], ["Ga", 0.1667, 0.6667, 0.4469], ["Ga", 0.3333, 1.0, 0.4469], ["Ga", 0.1667, 0.1667, 0.4469], ["Ga", 0.3333, 0.5, 0.4469], ["Ga", 0.5, 0.8333, 0.4469], ["Ga", 0.5, 0.3333, 0.4469], ["Ga", 0.6667, 0.6667, 0.4469], ["Ga", 0.8333, 1.0, 0.4469], ["Ga", 0.6667, 0.1667, 0.4469], ["Ga", 0.8333, 0.5, 0.4469], ["Ga", 0.0, 0.8333, 0.4469], ["Ga", 1.0, 0.3333, 0.4469], ["N", 0.0, 0.5, 0.4328], ["N", 0.1667, 0.8333, 0.4328], ["N", 0.0, 0.0, 0.4328], ["N", 0.1667, 0.3333, 0.4328], ["N", 0.3333, 0.6667, 0.4328], ["N", 0.3333, 0.1667, 0.4328], ["N", 0.5, 0.5, 0.4328], ["N", 0.6667, 0.8333, 0.4328], ["N", 0.5, 0.0, 0.4328], ["N", 0.6667, 0.3333, 0.4328], ["N", 0.8333, 0.6667, 0.4328], ["N", 0.8333, 0.1667, 0.4328], ["Ga", 0.0, 0.5, 0.3896], ["Ga", 0.1667, 0.8333, 0.3896], ["Ga", 0.0, 0.0, 0.3896], ["Ga", 0.1667, 0.3333, 0.3896], ["Ga", 0.3333, 0.6667, 0.3896], ["Ga", 0.3333, 0.1667, 0.3896], ["Ga", 0.5, 0.5, 0.3896], ["Ga", 0.6667, 0.8333, 0.3896], ["Ga", 0.5, 0.0, 0.3896], ["Ga", 0.6667, 0.3333, 0.3896], ["Ga", 0.8333, 0.6667, 0.3896], ["Ga", 0.8333, 0.1667, 0.3896], ["N", 0.1667, 0.6667, 0.3755], ["N", 0.3333, 1.0, 0.3755], ["N", 0.1667, 0.1667, 0.3755], ["N", 0.3333, 0.5, 0.3755], ["N", 0.5, 0.8333, 0.3755], ["N", 0.5, 0.3333, 0.3755], ["N", 0.6667, 0.6667, 0.3755], ["N", 0.8333, 1.0, 0.3755], ["N", 0.6667, 0.1667, 0.3755], ["N", 0.8333, 0.5, 0.3755], ["N", 0.0, 0.8333, 0.3755], ["N", 1.0, 0.3333, 0.3755], ["H", 0.3333, 1.0, 0.353], ["H", 0.1667, 0.1667, 0.353], ["H", 0.3333, 0.5, 0.353], ["H", 0.5, 0.8333, 0.353], ["H", 0.6667, 0.6667, 0.353], ["H", 0.6667, 0.1667, 0.353], ["H", 0.8333, 0.5, 0.353], ["H", 0.0, 0.8333, 0.353], ["H", 1.0, 0.3333, 0.353], ["Ga", 0.0043, 0.4988, 0.0023], ["Ga", 0.1679, 0.8329, 0.0021], ["Ga", 0.0074, 0.0053, 0.0023], ["Ga", 0.1668, 0.3354, 0.9983], ["Ga", 0.3396, 0.6686, 0.9987], ["Ga", 0.3381, 0.1802, 0.0018], ["Ga", 0.506, 0.5062, 0.0004], ["Ga", 0.6744, 0.8373, 0.001], ["Ga", 0.4962, 0.0021, 0.9979], ["Ga", 0.667, 0.332, 0.9985], ["Ga", 0.8379, 0.6663, 0.0031], ["Ga", 0.8305, 0.1622, 0.0022], ["N", 0.1722, 0.6678, 0.0148], ["N", 0.3324, 0.0059, 0.0134], ["N", 0.1695, 0.1729, 0.0153], ["N", 0.3353, 0.499, 0.0133], ["N", 0.5062, 0.84, 0.0128], ["N", 0.508, 0.3409, 0.015], ["N", 0.6714, 0.6698, 0.0151], ["N", 0.8386, 0.0005, 0.0159], ["N", 0.6637, 0.1657, 0.0137], ["N", 0.8346, 0.4969, 0.0142], ["N", 0.0028, 0.8356, 0.0149], ["N", 0.9994, 0.3305, 0.0143], ["Ga", 0.1681, 0.6667, 0.0577], ["Ga", 0.334, 0.0013, 0.0571], ["Ga", 0.1672, 0.1682, 0.0578], ["Ga", 0.3333, 0.4994, 0.0567], ["Ga", 0.5008, 0.8346, 0.0566], ["Ga", 0.5018, 0.3348, 0.0576], ["Ga", 0.6666, 0.6669, 0.0579], ["Ga", 0.8338, 0.9998, 0.0582], ["Ga", 0.6656, 0.1664, 0.0569], ["Ga", 0.8327, 0.4983, 0.0575], ["Ga", 0.0005, 0.8341, 0.0581], ["Ga", 0.0005, 0.3326, 0.0575], ["N", 0.0, 0.5, 0.0714], ["N", 0.1667, 0.8333, 0.0714], ["N", 0.0, 0.0, 0.0714], ["N", 0.1667, 0.3333, 0.0714], ["N", 0.3333, 0.6667, 0.0714], ["N", 0.3333, 0.1667, 0.0714], ["N", 0.5, 0.5, 0.0714], ["N", 0.6667, 0.8333, 0.0714], ["N", 0.5, 0.0, 0.0714], ["N", 0.6667, 0.3333, 0.0714], ["N", 0.8333, 0.6667, 0.0714], ["N", 0.8333, 0.1667, 0.0714], ["Ga", 0.0, 0.5, 0.1145], ["Ga", 0.1667, 0.8333, 0.1145], ["Ga", 0.0, 0.0, 0.1145], ["Ga", 0.1667, 0.3333, 0.1145], ["Ga", 0.3333, 0.6667, 0.1145], ["Ga", 0.3333, 0.1667, 0.1145], ["Ga", 0.5, 0.5, 0.1145], ["Ga", 0.6667, 0.8333, 0.1145], ["Ga", 0.5, 0.0, 0.1145], ["Ga", 0.6667, 0.3333, 0.1145], ["Ga", 0.8333, 0.6667, 0.1145], ["Ga", 0.8333, 0.1667, 0.1145], ["N", 0.1667, 0.6667, 0.1287], ["N", 0.3333, 1.0, 0.1287], ["N", 0.1667, 0.1667, 0.1287], ["N", 0.3333, 0.5, 0.1287], ["N", 0.5, 0.8333, 0.1287], ["N", 0.5, 0.3333, 0.1287], ["N", 0.6667, 0.6667, 0.1287], ["N", 0.8333, 1.0, 0.1287], ["N", 0.6667, 0.1667, 0.1287], ["N", 0.8333, 0.5, 0.1287], ["N", 0.0, 0.8333, 0.1287], ["N", 1.0, 0.3333, 0.1287], ["Ga", 0.1667, 0.6667, 0.1718], ["Ga", 0.3333, 1.0, 0.1718], ["Ga", 0.1667, 0.1667, 0.1718], ["Ga", 0.3333, 0.5, 0.1718], ["Ga", 0.5, 0.8333, 0.1718], ["Ga", 0.5, 0.3333, 0.1718], ["Ga", 0.6667, 0.6667, 0.1718], ["Ga", 0.8333, 1.0, 0.1718], ["Ga", 0.6667, 0.1667, 0.1718], ["Ga", 0.8333, 0.5, 0.1718], ["Ga", 0.0, 0.8333, 0.1718], ["Ga", 1.0, 0.3333, 0.1718], ["N", 0.0, 0.5, 0.1859], ["N", 0.1667, 0.8333, 0.1859], ["N", 0.0, 0.0, 0.1859], ["N", 0.1667, 0.3333, 0.1859], ["N", 0.3333, 0.6667, 0.1859], ["N", 0.3333, 0.1667, 0.1859], ["N", 0.5, 0.5, 0.1859], ["N", 0.6667, 0.8333, 0.1859], ["N", 0.5, 0.0, 0.1859], ["N", 0.6667, 0.3333, 0.1859], ["N", 0.8333, 0.6667, 0.1859], ["N", 0.8333, 0.1667, 0.1859], ["Ga", 0.0, 0.5, 0.2291], ["Ga", 0.1667, 0.8333, 0.2291], ["Ga", 0.0, 0.0, 0.2291], ["Ga", 0.1667, 0.3333, 0.2291], ["Ga", 0.3333, 0.6667, 0.2291], ["Ga", 0.3333, 0.1667, 0.2291], ["Ga", 0.5, 0.5, 0.2291], ["Ga", 0.6667, 0.8333, 0.2291], ["Ga", 0.5, 0.0, 0.2291], ["Ga", 0.6667, 0.3333, 0.2291], ["Ga", 0.8333, 0.6667, 0.2291], ["Ga", 0.8333, 0.1667, 0.2291], ["N", 0.1667, 0.6667, 0.2432], ["N", 0.3333, 1.0, 0.2432], ["N", 0.1667, 0.1667, 0.2432], ["N", 0.3333, 0.5, 0.2432], ["N", 0.5, 0.8333, 0.2432], ["N", 0.5, 0.3333, 0.2432], ["N", 0.6667, 0.6667, 0.2432], ["N", 0.8333, 1.0, 0.2432], ["N", 0.6667, 0.1667, 0.2432], ["N", 0.8333, 0.5, 0.2432], ["N", 0.0, 0.8333, 0.2432], ["N", 1.0, 0.3333, 0.2432], ["H", 0.3333, 1.0, 0.2657], ["H", 0.1667, 0.1667, 0.2657], ["H", 0.3333, 0.5, 0.2657], ["H", 0.5, 0.8333, 0.2657], ["H", 0.6667, 0.6667, 0.2657], ["H", 0.6667, 0.1667, 0.2657], ["H", 0.8333, 0.5, 0.2657], ["H", 0.0, 0.8333, 0.2657], ["H", 1.0, 0.3333, 0.2657], ["O", 0.5384, 0.468, 0.7618], ["Al", 0.7147, 0.8684, 0.8957], ["Al", 0.2107, 0.9739, 0.7875], ["O", 0.9748, 0.3396, 0.7897], ["O", 0.1334, 0.194, 0.905], ["O", 0.3167, 0.3343, 0.7175], ["O", 0.8473, 0.8838, 0.7054], ["O", 0.1533, 0.6595, 0.8592], ["O", 0.0393, 0.493, 0.6561], ["O", 0.5926, 0.8957, 0.9147], ["O", 0.7952, 0.0028, 0.7446], ["O", 0.1521, 0.8104, 0.9609], ["O", 0.4582, 0.0079, 0.9573], ["O", 0.7598, 0.7339, 0.9082], ["O", 0.2967, 0.8357, 0.9104], ["O", 0.0396, 0.875, 0.8073], ["Al", 0.9511, 0.0557, 0.7243], ["O", 0.481, 0.3664, 0.9088], ["O", 0.6245, 0.2158, 0.8927], ["Al", 0.1574, 0.6489, 0.6769], ["Al", 0.0045, 0.6525, 0.9474], ["O", 0.1167, 0.7794, 0.6601], ["O", 0.2373, 0.0558, 0.9261], ["Al", 0.6629, 0.3425, 0.8156], ["O", 0.2844, 0.6213, 0.8181], ["Al", 0.8882, 0.7018, 0.8861], ["Al", 0.6826, 0.819, 0.7263], ["O", 0.3282, 0.1979, 0.6608], ["O", 0.373, 0.604, 0.8712], ["O", 0.5979, 0.6371, 0.71], ["O", 0.0039, 0.769, 0.7108], ["Al", 0.3422, 0.5486, 0.7887], ["O", 0.0377, 0.9984, 0.659], ["Al", 0.4982, 0.317, 0.6743], ["O", 0.5102, 0.6134, 0.8121], ["O", 0.8576, 0.7263, 0.8491], ["Al", 0.752, 0.9428, 0.7804], ["Al", 0.2038, 0.9002, 0.7176], ["O", 0.0248, 0.0423, 0.9615], ["O", 0.1442, 0.8639, 0.7559], ["Al", 0.708, 0.9467, 0.8359], ["O", 0.2221, 0.7429, 0.7113], ["O", 0.0726, 0.8599, 0.8859], ["O", 0.0397, 0.3426, 0.8637], ["Al", 0.8992, 0.7005, 0.8115], ["O", 0.8172, 0.0995, 0.8574], ["Al", 0.0863, 0.2648, 0.7837], ["O", 0.1544, 0.3087, 0.6568], ["Al", 0.9194, 0.4591, 0.7814], ["O", 0.071, 0.1463, 0.7551], ["Lu", 0.5534, 0.2346, 0.7485], ["O", 0.367, 0.6655, 0.9603], ["Al", 0.874, 0.2171, 0.8217], ["O", 0.3426, 0.2568, 0.964], ["O", 0.5513, 0.8575, 0.7104], ["O", 0.6211, 0.2776, 0.6578], ["O", 0.8912, 0.2924, 0.918], ["Al", 0.1582, 0.1674, 0.6789], ["O", 0.7579, 0.5147, 0.8811], ["Al", 0.4989, 0.8281, 0.673], ["O", 0.8582, 0.6601, 0.9611], ["O", 0.3316, 0.7048, 0.6593], ["Al", 0.1461, 0.7535, 0.8894], ["O", 0.0062, 0.5662, 0.7505], ["Al", 0.9827, 0.1602, 0.8798], ["Al", 0.2934, 0.9431, 0.9391], ["O", 0.7932, 0.1056, 0.9633], ["O", 0.2948, 0.8852, 0.8071], ["O", 0.7398, 0.8347, 0.9618], ["Al", 0.181, 0.1815, 0.9416], ["Lu", 0.836, 0.3727, 0.8798], ["O", 0.6549, 0.156, 0.7138], ["Al", 0.1833, 0.7052, 0.8192], ["O", 0.5098, 0.1564, 0.8128], ["O", 0.8452, 0.2194, 0.6608], ["O", 0.7091, 0.5367, 0.8129], ["O", 0.1185, 0.4833, 0.7035], ["Al", 0.5181, 0.9859, 0.7261], ["O", 0.2209, 0.1056, 0.8145], ["Al", 0.7216, 0.6798, 0.9458], ["Lu", 0.3891, 0.7077, 0.9173], ["Al", 0.6485, 0.6499, 0.6728], ["O", 0.0385, 0.0508, 0.8615], ["O", 0.335, 0.1236, 0.87], ["O", 0.56, 0.3594, 0.7102], ["Al", 0.5011, 0.2645, 0.8831], ["O", 0.643, 0.7934, 0.8611], ["Lu", 0.6366, 0.5753, 0.8533], ["Al", 0.51, 0.3571, 0.9454], ["O", 0.2984, 0.6113, 0.7582], ["Al", 0.1643, 0.0527, 0.8879], ["O", 0.9882, 0.6344, 0.9092], ["O", 0.8187, 0.7009, 0.6598], ["Al", 0.6507, 0.6156, 0.7818], ["O", 0.5196, 0.8793, 0.8286], ["O", 0.3847, 0.0134, 0.7137], ["O", 0.5558, 0.999, 0.6586], ["Al", 0.054, 0.4012, 0.9357], ["O", 0.8416, 0.6862, 0.7717], ["O", 0.1708, 0.5244, 0.9098], ["Al", 0.1716, 0.5937, 0.7341], ["O", 0.2599, 0.3717, 0.7881], ["O", 0.0019, 0.6101, 0.8078], ["O", 0.1523, 0.0515, 0.7108], ["Al", 0.9572, 0.8395, 0.6814], ["Al", 0.6769, 0.1681, 0.6758], ["O", 0.7952, 0.3223, 0.8339], ["O", 0.535, 0.4829, 0.6578], ["Al", 0.3776, 0.1754, 0.8322], ["Al", 0.0229, 0.0136, 0.8235], ["O", 0.5281, 0.3404, 0.8457], ["Al", 0.4934, 0.989, 0.8021], ["O", 0.6473, 0.7668, 0.765], ["O", 0.6302, 0.3054, 0.9582], ["O", 0.1344, 0.3208, 0.9572], ["Al", 0.4524, 0.7009, 0.8382], ["O", 0.3318, 0.1341, 0.7629], ["O", 0.5207, 0.0108, 0.764], ["O", 0.7322, 0.3578, 0.7786], ["O", 0.5691, 0.531, 0.9597], ["O", 0.6116, 0.7748, 0.6569], ["Al", 0.4904, 0.4625, 0.7255], ["Al", 0.2368, 0.185, 0.7399], ["Al", 0.1843, 0.5112, 0.8707], ["Lu", 0.6587, 0.1218, 0.9301], ["O", 0.7214, 0.0625, 0.8033], ["O", 0.0148, 0.5079, 0.961], ["O", 0.8656, 0.0196, 0.9088], ["O", 0.9975, 0.1548, 0.813], ["Al", 0.9795, 0.7147, 0.7477], ["Al", 0.8619, 0.0075, 0.9474], ["O", 0.0195, 0.1896, 0.6987], ["Al", 0.0326, 0.3398, 0.6783], ["O", 0.8113, 0.8958, 0.8128]]}, "structure_after_r2scan": {"lattice_angstrom": [[9.567, 5.524, 0.0], [-9.567, 5.524, 0.0], [0.0, 0.0, 45.346]], "sites_fractional": [["Ga", 0.0017, 0.4987, 0.6173], ["Ga", 0.1612, 0.8263, 0.621], ["Ga", 0.0021, 0.9994, 0.619], ["Ga", 0.1658, 0.3318, 0.6172], ["Ga", 0.3294, 0.6671, 0.6183], ["Ga", 0.3279, 0.1652, 0.6197], ["Ga", 0.4999, 0.4957, 0.617], ["Ga", 0.6621, 0.8291, 0.6172], ["Ga", 0.5032, 0.0009, 0.6182], ["Ga", 0.6628, 0.3284, 0.6178], ["Ga", 0.8349, 0.6708, 0.6196], ["Ga", 0.8366, 0.1729, 0.6201], ["N", 0.1662, 0.6665, 0.6032], ["N", 0.3319, 0.9982, 0.6071], ["N", 0.1655, 0.1646, 0.6036], ["N", 0.3349, 0.5016, 0.6053], ["N", 0.4977, 0.8325, 0.6037], ["N", 0.4965, 0.3282, 0.6038], ["N", 0.6665, 0.6646, 0.6039], ["N", 0.832, 0.0003, 0.6069], ["N", 0.6687, 0.1662, 0.6039], ["N", 0.8307, 0.4999, 0.6064], ["N", 0.9993, 0.8326, 0.6044], ["N", 0.9995, 0.3312, 0.6031], ["Ga", 0.1669, 0.6673, 0.5612], ["Ga", 0.3325, 0.9994, 0.5628], ["Ga", 0.1667, 0.1662, 0.5613], ["Ga", 0.3334, 0.5006, 0.5617], ["Ga", 0.4993, 0.8332, 0.5612], ["Ga", 0.4991, 0.332, 0.5612], ["Ga", 0.6672, 0.6664, 0.5612], ["Ga", 0.8338, 0.001, 0.5624], ["Ga", 0.6674, 0.1665, 0.5613], ["Ga", 0.8331, 0.5005, 0.5622], ["Ga", 0.0003, 0.8332, 0.5618], ["Ga", 0.9996, 0.3327, 0.561], ["N", 0.0, 0.5, 0.5474], ["N", 0.1667, 0.8333, 0.5474], ["N", 0.0, 0.0, 0.5474], ["N", 0.1667, 0.3333, 0.5474], ["N", 0.3333, 0.6667, 0.5474], ["N", 0.3333, 0.1667, 0.5474], ["N", 0.5, 0.5, 0.5474], ["N", 0.6667, 0.8333, 0.5474], ["N", 0.5, 0.0, 0.5474], ["N", 0.6667, 0.3333, 0.5474], ["N", 0.8333, 0.6667, 0.5474], ["N", 0.8333, 0.1667, 0.5474], ["Ga", 0.0, 0.5, 0.5042], ["Ga", 0.1667, 0.8333, 0.5042], ["Ga", 0.0, 0.0, 0.5042], ["Ga", 0.1667, 0.3333, 0.5042], ["Ga", 0.3333, 0.6667, 0.5042], ["Ga", 0.3333, 0.1667, 0.5042], ["Ga", 0.5, 0.5, 0.5042], ["Ga", 0.6667, 0.8333, 0.5042], ["Ga", 0.5, 0.0, 0.5042], ["Ga", 0.6667, 0.3333, 0.5042], ["Ga", 0.8333, 0.6667, 0.5042], ["Ga", 0.8333, 0.1667, 0.5042], ["N", 0.1667, 0.6667, 0.4901], ["N", 0.3333, 1.0, 0.4901], ["N", 0.1667, 0.1667, 0.4901], ["N", 0.3333, 0.5, 0.4901], ["N", 0.5, 0.8333, 0.4901], ["N", 0.5, 0.3333, 0.4901], ["N", 0.6667, 0.6667, 0.4901], ["N", 0.8333, 1.0, 0.4901], ["N", 0.6667, 0.1667, 0.4901], ["N", 0.8333, 0.5, 0.4901], ["N", 0.0, 0.8333, 0.4901], ["N", 1.0, 0.3333, 0.4901], ["Ga", 0.1667, 0.6667, 0.4469], ["Ga", 0.3333, 1.0, 0.4469], ["Ga", 0.1667, 0.1667, 0.4469], ["Ga", 0.3333, 0.5, 0.4469], ["Ga", 0.5, 0.8333, 0.4469], ["Ga", 0.5, 0.3333, 0.4469], ["Ga", 0.6667, 0.6667, 0.4469], ["Ga", 0.8333, 1.0, 0.4469], ["Ga", 0.6667, 0.1667, 0.4469], ["Ga", 0.8333, 0.5, 0.4469], ["Ga", 0.0, 0.8333, 0.4469], ["Ga", 1.0, 0.3333, 0.4469], ["N", 0.0, 0.5, 0.4328], ["N", 0.1667, 0.8333, 0.4328], ["N", 0.0, 0.0, 0.4328], ["N", 0.1667, 0.3333, 0.4328], ["N", 0.3333, 0.6667, 0.4328], ["N", 0.3333, 0.1667, 0.4328], ["N", 0.5, 0.5, 0.4328], ["N", 0.6667, 0.8333, 0.4328], ["N", 0.5, 0.0, 0.4328], ["N", 0.6667, 0.3333, 0.4328], ["N", 0.8333, 0.6667, 0.4328], ["N", 0.8333, 0.1667, 0.4328], ["Ga", 0.0, 0.5, 0.3896], ["Ga", 0.1667, 0.8333, 0.3896], ["Ga", 0.0, 0.0, 0.3896], ["Ga", 0.1667, 0.3333, 0.3896], ["Ga", 0.3333, 0.6667, 0.3896], ["Ga", 0.3333, 0.1667, 0.3896], ["Ga", 0.5, 0.5, 0.3896], ["Ga", 0.6667, 0.8333, 0.3896], ["Ga", 0.5, 0.0, 0.3896], ["Ga", 0.6667, 0.3333, 0.3896], ["Ga", 0.8333, 0.6667, 0.3896], ["Ga", 0.8333, 0.1667, 0.3896], ["N", 0.1667, 0.6667, 0.3755], ["N", 0.3333, 1.0, 0.3755], ["N", 0.1667, 0.1667, 0.3755], ["N", 0.3333, 0.5, 0.3755], ["N", 0.5, 0.8333, 0.3755], ["N", 0.5, 0.3333, 0.3755], ["N", 0.6667, 0.6667, 0.3755], ["N", 0.8333, 1.0, 0.3755], ["N", 0.6667, 0.1667, 0.3755], ["N", 0.8333, 0.5, 0.3755], ["N", 0.0, 0.8333, 0.3755], ["N", 1.0, 0.3333, 0.3755], ["H", 0.3333, 1.0, 0.353], ["H", 0.1667, 0.1667, 0.353], ["H", 0.3333, 0.5, 0.353], ["H", 0.5, 0.8333, 0.353], ["H", 0.6667, 0.6667, 0.353], ["H", 0.6667, 0.1667, 0.353], ["H", 0.8333, 0.5, 0.353], ["H", 0.0, 0.8333, 0.353], ["H", 1.0, 0.3333, 0.353], ["Ga", 0.0026, 0.4982, 0.0018], ["Ga", 0.1662, 0.8321, 0.0018], ["Ga", 0.0053, 0.0047, 0.0019], ["Ga", 0.1651, 0.3346, 0.9977], ["Ga", 0.3377, 0.668, 0.9984], ["Ga", 0.3358, 0.1792, 0.0014], ["Ga", 0.5042, 0.5053, 0.0], ["Ga", 0.6725, 0.8367, 0.0006], ["Ga", 0.4941, 0.0016, 0.9973], ["Ga", 0.6649, 0.3312, 0.9981], ["Ga", 0.8359, 0.6659, 0.0026], ["Ga", 0.8286, 0.1613, 0.0016], ["N", 0.1704, 0.6671, 0.0146], ["N", 0.3307, 0.0051, 0.0133], ["N", 0.1676, 0.1724, 0.0151], ["N", 0.3339, 0.4984, 0.0131], ["N", 0.5046, 0.8396, 0.0126], ["N", 0.5058, 0.34, 0.0148], ["N", 0.6696, 0.6691, 0.0149], ["N", 0.837, 0.9998, 0.0158], ["N", 0.662, 0.165, 0.0135], ["N", 0.8332, 0.4966, 0.014], ["N", 0.0012, 0.835, 0.0147], ["N", 0.9978, 0.33, 0.014], ["Ga", 0.1679, 0.6666, 0.0574], ["Ga", 0.3337, 0.0012, 0.0569], ["Ga", 0.167, 0.1682, 0.0576], ["Ga", 0.3331, 0.4993, 0.0564], ["Ga", 0.5007, 0.8347, 0.0563], ["Ga", 0.5015, 0.3348, 0.0573], ["Ga", 0.6665, 0.6669, 0.0577], ["Ga", 0.8336, 0.9997, 0.058], ["Ga", 0.6652, 0.1663, 0.0567], ["Ga", 0.8325, 0.4983, 0.0573], ["Ga", 0.0003, 0.834, 0.0578], ["Ga", 0.0002, 0.3325, 0.0572], ["N", 0.0, 0.5, 0.0714], ["N", 0.1667, 0.8333, 0.0714], ["N", 0.0, 0.0, 0.0714], ["N", 0.1667, 0.3333, 0.0714], ["N", 0.3333, 0.6667, 0.0714], ["N", 0.3333, 0.1667, 0.0714], ["N", 0.5, 0.5, 0.0714], ["N", 0.6667, 0.8333, 0.0714], ["N", 0.5, 0.0, 0.0714], ["N", 0.6667, 0.3333, 0.0714], ["N", 0.8333, 0.6667, 0.0714], ["N", 0.8333, 0.1667, 0.0714], ["Ga", 0.0, 0.5, 0.1145], ["Ga", 0.1667, 0.8333, 0.1145], ["Ga", 0.0, 0.0, 0.1145], ["Ga", 0.1667, 0.3333, 0.1145], ["Ga", 0.3333, 0.6667, 0.1145], ["Ga", 0.3333, 0.1667, 0.1145], ["Ga", 0.5, 0.5, 0.1145], ["Ga", 0.6667, 0.8333, 0.1145], ["Ga", 0.5, 0.0, 0.1145], ["Ga", 0.6667, 0.3333, 0.1145], ["Ga", 0.8333, 0.6667, 0.1145], ["Ga", 0.8333, 0.1667, 0.1145], ["N", 0.1667, 0.6667, 0.1287], ["N", 0.3333, 1.0, 0.1287], ["N", 0.1667, 0.1667, 0.1287], ["N", 0.3333, 0.5, 0.1287], ["N", 0.5, 0.8333, 0.1287], ["N", 0.5, 0.3333, 0.1287], ["N", 0.6667, 0.6667, 0.1287], ["N", 0.8333, 1.0, 0.1287], ["N", 0.6667, 0.1667, 0.1287], ["N", 0.8333, 0.5, 0.1287], ["N", 0.0, 0.8333, 0.1287], ["N", 1.0, 0.3333, 0.1287], ["Ga", 0.1667, 0.6667, 0.1718], ["Ga", 0.3333, 1.0, 0.1718], ["Ga", 0.1667, 0.1667, 0.1718], ["Ga", 0.3333, 0.5, 0.1718], ["Ga", 0.5, 0.8333, 0.1718], ["Ga", 0.5, 0.3333, 0.1718], ["Ga", 0.6667, 0.6667, 0.1718], ["Ga", 0.8333, 1.0, 0.1718], ["Ga", 0.6667, 0.1667, 0.1718], ["Ga", 0.8333, 0.5, 0.1718], ["Ga", 0.0, 0.8333, 0.1718], ["Ga", 1.0, 0.3333, 0.1718], ["N", 0.0, 0.5, 0.1859], ["N", 0.1667, 0.8333, 0.1859], ["N", 0.0, 0.0, 0.1859], ["N", 0.1667, 0.3333, 0.1859], ["N", 0.3333, 0.6667, 0.1859], ["N", 0.3333, 0.1667, 0.1859], ["N", 0.5, 0.5, 0.1859], ["N", 0.6667, 0.8333, 0.1859], ["N", 0.5, 0.0, 0.1859], ["N", 0.6667, 0.3333, 0.1859], ["N", 0.8333, 0.6667, 0.1859], ["N", 0.8333, 0.1667, 0.1859], ["Ga", 0.0, 0.5, 0.2291], ["Ga", 0.1667, 0.8333, 0.2291], ["Ga", 0.0, 0.0, 0.2291], ["Ga", 0.1667, 0.3333, 0.2291], ["Ga", 0.3333, 0.6667, 0.2291], ["Ga", 0.3333, 0.1667, 0.2291], ["Ga", 0.5, 0.5, 0.2291], ["Ga", 0.6667, 0.8333, 0.2291], ["Ga", 0.5, 0.0, 0.2291], ["Ga", 0.6667, 0.3333, 0.2291], ["Ga", 0.8333, 0.6667, 0.2291], ["Ga", 0.8333, 0.1667, 0.2291], ["N", 0.1667, 0.6667, 0.2432], ["N", 0.3333, 1.0, 0.2432], ["N", 0.1667, 0.1667, 0.2432], ["N", 0.3333, 0.5, 0.2432], ["N", 0.5, 0.8333, 0.2432], ["N", 0.5, 0.3333, 0.2432], ["N", 0.6667, 0.6667, 0.2432], ["N", 0.8333, 1.0, 0.2432], ["N", 0.6667, 0.1667, 0.2432], ["N", 0.8333, 0.5, 0.2432], ["N", 0.0, 0.8333, 0.2432], ["N", 1.0, 0.3333, 0.2432], ["H", 0.3333, 1.0, 0.2657], ["H", 0.1667, 0.1667, 0.2657], ["H", 0.3333, 0.5, 0.2657], ["H", 0.5, 0.8333, 0.2657], ["H", 0.6667, 0.6667, 0.2657], ["H", 0.6667, 0.1667, 0.2657], ["H", 0.8333, 0.5, 0.2657], ["H", 0.0, 0.8333, 0.2657], ["H", 1.0, 0.3333, 0.2657], ["O", 0.5291, 0.469, 0.7614], ["Al", 0.7088, 0.8658, 0.8955], ["Al", 0.2034, 0.9751, 0.787], ["O", 0.9675, 0.3404, 0.7891], ["O", 0.1266, 0.1923, 0.9047], ["O", 0.3087, 0.333, 0.7164], ["O", 0.8396, 0.8901, 0.7059], ["O", 0.1468, 0.6586, 0.8588], ["O", 0.0381, 0.4936, 0.6558], ["O", 0.587, 0.8937, 0.9145], ["O", 0.7831, 0.0061, 0.745], ["O", 0.1483, 0.8093, 0.9606], ["O", 0.4532, 0.0072, 0.9569], ["O", 0.7533, 0.7313, 0.9079], ["O", 0.2911, 0.8354, 0.9098], ["O", 0.0306, 0.8764, 0.8061], ["Al", 0.938, 0.0623, 0.7249], ["O", 0.4743, 0.3616, 0.9087], ["O", 0.6164, 0.2125, 0.892], ["Al", 0.1564, 0.6498, 0.6769], ["Al", 0.0009, 0.6513, 0.9468], ["O", 0.1215, 0.78, 0.6594], ["O", 0.2306, 0.0532, 0.9253], ["Al", 0.6565, 0.3436, 0.8146], ["O", 0.2787, 0.624, 0.817], ["Al", 0.8814, 0.6993, 0.8851], ["Al", 0.674, 0.8197, 0.7266], ["O", 0.3253, 0.2011, 0.6603], ["O", 0.3653, 0.6028, 0.8706], ["O", 0.5918, 0.638, 0.7097], ["O", 0.9991, 0.7723, 0.7101], ["Al", 0.3378, 0.5494, 0.7883], ["O", 0.0335, 0.0017, 0.659], ["Al", 0.4947, 0.3175, 0.6743], ["O", 0.504, 0.6143, 0.8119], ["O", 0.8505, 0.7251, 0.8482], ["Al", 0.7422, 0.9428, 0.7807], ["Al", 0.2002, 0.9031, 0.7171], ["O", 0.0206, 0.0411, 0.9611], ["O", 0.1397, 0.8658, 0.7553], ["Al", 0.6992, 0.9474, 0.8361], ["O", 0.2193, 0.7456, 0.7111], ["O", 0.0653, 0.8592, 0.885], ["O", 0.0331, 0.3424, 0.8637], ["Al", 0.8934, 0.7014, 0.8109], ["O", 0.8103, 0.1016, 0.8572], ["Al", 0.08, 0.2665, 0.7836], ["O", 0.1504, 0.3097, 0.6568], ["Al", 0.9144, 0.4616, 0.7808], ["O", 0.0636, 0.1486, 0.7545], ["Lu", 0.5453, 0.2327, 0.7484], ["O", 0.3621, 0.6654, 0.9599], ["Al", 0.8648, 0.2166, 0.8208], ["O", 0.338, 0.2533, 0.9637], ["O", 0.5444, 0.8578, 0.7103], ["O", 0.6166, 0.2768, 0.6576], ["O", 0.8848, 0.2901, 0.9179], ["Al", 0.1559, 0.1709, 0.6793], ["O", 0.7528, 0.513, 0.8803], ["Al", 0.495, 0.8278, 0.673], ["O", 0.8545, 0.6589, 0.9608], ["O", 0.3299, 0.7025, 0.6591], ["Al", 0.1403, 0.7544, 0.8887], ["O", 0.0032, 0.5688, 0.75], ["Al", 0.9761, 0.1602, 0.8793], ["Al", 0.2886, 0.9422, 0.9385], ["O", 0.7877, 0.1019, 0.9631], ["O", 0.2876, 0.8866, 0.807], ["O", 0.7361, 0.8324, 0.9615], ["Al", 0.1767, 0.1794, 0.9409], ["Lu", 0.828, 0.3693, 0.8791], ["O", 0.65, 0.1554, 0.7136], ["Al", 0.1774, 0.7067, 0.819], ["O", 0.5029, 0.1588, 0.8116], ["O", 0.841, 0.2208, 0.6604], ["O", 0.7017, 0.536, 0.8119], ["O", 0.115, 0.4862, 0.7033], ["Al", 0.5111, 0.9864, 0.7258], ["O", 0.2131, 0.107, 0.8138], ["Al", 0.7174, 0.6776, 0.9453], ["Lu", 0.3831, 0.7064, 0.9166], ["Al", 0.6454, 0.6513, 0.6729], ["O", 0.0315, 0.0513, 0.8608], ["O", 0.3272, 0.1222, 0.8691], ["O", 0.5545, 0.3615, 0.7101], ["Al", 0.4931, 0.2614, 0.8824], ["O", 0.6357, 0.7929, 0.861], ["Lu", 0.6286, 0.5748, 0.8522], ["Al", 0.5053, 0.354, 0.9451], ["O", 0.2979, 0.6113, 0.7571], ["Al", 0.1563, 0.0514, 0.8871], ["O", 0.9836, 0.6354, 0.9088], ["O", 0.8171, 0.7083, 0.66], ["Al", 0.6456, 0.6158, 0.781], ["O", 0.5112, 0.8798, 0.8289], ["O", 0.3808, 0.017, 0.7127], ["O", 0.5532, 0.9985, 0.6583], ["Al", 0.0483, 0.3985, 0.9352], ["O", 0.8356, 0.6857, 0.7708], ["O", 0.1649, 0.5234, 0.9097], ["Al", 0.1689, 0.5967, 0.734], ["O", 0.2528, 0.3727, 0.7884], ["O", 0.9968, 0.6119, 0.8072], ["O", 0.1495, 0.0527, 0.71], ["Al", 0.9498, 0.849, 0.6827], ["Al", 0.6726, 0.1676, 0.6757], ["O", 0.7882, 0.3233, 0.8331], ["O", 0.5355, 0.4843, 0.6575], ["Al", 0.3697, 0.1759, 0.8314], ["Al", 0.0144, 0.0137, 0.8229], ["O", 0.5199, 0.3398, 0.8453], ["Al", 0.4869, 0.99, 0.802], ["O", 0.6418, 0.7673, 0.7648], ["O", 0.626, 0.303, 0.958], ["O", 0.1295, 0.3189, 0.9569], ["Al", 0.4444, 0.701, 0.8378], ["O", 0.3236, 0.135, 0.7622], ["O", 0.5105, 0.0089, 0.7637], ["O", 0.7273, 0.3597, 0.7777], ["O", 0.5654, 0.5284, 0.9595], ["O", 0.6085, 0.7755, 0.6567], ["Al", 0.4821, 0.4625, 0.7251], ["Al", 0.2284, 0.1844, 0.7393], ["Al", 0.1768, 0.5103, 0.8706], ["Lu", 0.6547, 0.1197, 0.9292], ["O", 0.7107, 0.0627, 0.8032], ["O", 0.0107, 0.5065, 0.9606], ["O", 0.859, 0.0172, 0.9085], ["O", 0.9875, 0.1539, 0.8122], ["Al", 0.9753, 0.717, 0.7471], ["Al", 0.8573, 0.0052, 0.9469], ["O", 0.0131, 0.1917, 0.6986], ["Al", 0.0294, 0.3426, 0.6782], ["O", 0.8017, 0.8966, 0.8129]]}, "definitions": "The barrier for holes is the channel's valence edge less the insulator's, and that for electrons is the insulator's conduction edge less the channel's. By our own rule, the glass's valence edge passes over one filled level for every 20 anions, which in oxides usually puts it 0.2 to 0.7 eV under the highest, and with nitrogen can put it further. Its conduction edge passes over up to as many empty levels that are spread over fewer than ten atoms.", "run_times": ["r²SCAN and HSE06 on the channel's crystal (4 atoms): 11 s on 16 vCPUs (Intel Xeon).", "melt, quench and vibrations of the glass with PET-MAD, 6 runs (120 atoms): 3,182 to 3,355 s each on 4 vCPUs (AMD EPYC).", "r²SCAN relaxation of the glass in the DFT code, 6 runs (120 atoms): 124 to 582 s each on 16 vCPUs (AMD EPYC, Intel Xeon).", "levels of the glass in the DFT code, once with HSE06 and twice with dielectric-dependent PBE0, 6 runs (120 atoms): 195 to 368 s each on 16 vCPUs (AMD EPYC, Intel Xeon).", "melt and quench of the insulator on the channel with PET-MAD, 10 runs (302 atoms): 907 to 1,875 s each on 16 vCPUs (AMD EPYC, Intel Xeon).", "r²SCAN relaxation of the stack in the DFT code, 10 runs (392 atoms): 325 to 729 s each on 16 vCPUs (AMD EPYC, Intel Xeon)."]}